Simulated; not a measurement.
{"formula": "Ta5W4Mo", "space_group": "P4/mmm", "property": "Bader charges", "method": {"name": "r²SCAN, with Bader's analysis of the density", "program": "our DFT code", "known_error": "In our tests on over 100 crystals, our DFT code's and VASP's mean charges of an element differed by 0.01 e in the median, and by about 0.3 e at most, in perchlorates, where our DFT code's match a calculation with all the electrons."}, "notes": ["Sites are numbered by element in the order of the structure's list, and are given only where an element's atoms differ by 0.05 e or more.", "A Bader charge is not an oxidation state: in a salt it's usually smaller, and in an alloy it also counts how the atoms share the space.", "Our own script averages the atoms' charges, and gives any maximum of the density on a bond between two like atoms of a non-metal or metalloid to those atoms.", "Electrons between the atoms, as in an electride, count as an atom's unless the density has a maximum there.", "The values leave out spin–orbit coupling."], "values": {"mean_charges_e": {"Ta": 0.67, "W": -0.71, "Mo": -0.53}, "charges_of_unlike_sites_e": {"Ta1": 0.7, "Ta2": 0.7, "Ta3": 0.63}, "mean_basin_volumes_Å3": {"Ta": 14.9, "W": 19.0, "Mo": 17.7}}, "structure": {"cell": {"a": 3.221, "c": 16.165}, "sites": [["Ta", "1a", 0, 0, 0], ["Ta", "2g", 0, 0, 0.2003], ["Ta", "2g", 0, 0, 0.4007], ["W", "2h", 0.5, 0.5, 0.1001], ["W", "2h", 0.5, 0.5, 0.3002], ["Mo", "1d", 0.5, 0.5, 0.5]], "relaxed_in": "r²SCAN", "starting_structure": "a calculated one from the Alexandria database"}, "ground_state": {"method": "r²SCAN", "program": "our DFT code", "energy_above_hull_meV_per_atom": 10, "magnetic_order": "none"}, "run_times": {"this_property": ["Our DFT code, r²SCAN single point with Bader charges (10 atoms, 512 k-points): 51 s on 4 vCPUs (AMD EPYC)."]}}